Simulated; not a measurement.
{"formula": "CuCrP2S6", "space_group": "P2_1/c", "property": "relaxed structure and formation energy", "method": {"name": "r²SCAN+rVV10", "program": "dft", "known_error": "On layered crystals in our tests, it missed measured formation enthalpies by 0.08 eV per atom and volumes by 1.9% on average. Its competing phases and elements may have used any of our builds. Put on one zero, their energies agreed within 0.13 meV per atom in nine of ten, but about one magnetic run in fifty ended in another state."}, "notes": ["A learned potential took the relaxation's first steps, and DFT finished it. No distortion of lower symmetry was looked for, except any that an order of spins or orbitals brings, so the crystal may be unstable against one.", "The hull is built from a list of measured and predicted phases of these elements, in the same method. Most of those were relaxed by a learned potential and then loosely by DFT, which in a few left the potential's cell as it was.", "In our tests the cohesive energies of 22 transition metals missed by 0.4 eV per atom on average, and a compound carries its elements' errors in proportion.", "A label such as P1 counts that element's sites, in the structure's order.", "Our list of phases has no other structure of this formula, so none was compared.", "Without a U, the gap in r²SCAN+rVV10 of a compound with moments on an open d shell can be several times too narrow.", "r²SCAN+rVV10 can choose the wrong magnetic order, or give one to a crystal that really has none."], "caution": "Some of these results are doubtful; see the notes after them.", "values": {"formation_energy_eV_per_atom": -0.505, "energy_above_hull_meV_per_atom": 0, "cohesive_energy_eV_per_atom": 3.85, "band_gap_eV": 1.47, "gap_is_direct": false, "least_direct_gap_eV": 1.49, "density_g_per_cm3": 3.12, "volume_Å3_per_atom": 19.69, "magnetic_order": "antiferromagnetic", "kind_of_order_is_decided_in_this_method": false, "net_moment_μB_per_formula_unit": 0.0, "dimensions_of_bonding": 2, "is_polar": false, "nearest_neighbours_Å": {"P–S": 2.01, "Cu–S": 2.19, "Cr–S": 2.43}, "neighbours": {"Cu": "3 S (2 at 2.19 and 1 at 2.20 Å) [CuS₃ trigonal plane]", "Cr": "6 S at 2.43 to 2.46 Å [CrS₆ octahedron, angles 80 to 102°]", "P1 and P2": "3 S at 2.01 to 2.08 Å and 1 P at 2.17 Å", "S1, S2 and S4": "1 P at 2.07 to 2.08 Å, 1 Cu at 2.19 to 2.20 Å and 1 Cr at 2.44 to 2.46 Å", "S3, S5 and S6": "1 P at 2.01 Å and 1 Cr at 2.43 to 2.44 Å (P–S–Cr 105 to 106°)"}, "shortest_distances_of_other_pairs_Å": {"Cu–Cr": 3.7}, "lowest_mixture_of_other_formulas": [{"formula": "CrPS4", "space_group": "C2/m", "share_of_atoms": 0.6, "formation_energy_eV_per_atom": -0.625}, {"formula": "Cu3PS4", "space_group": "Pmn2_1", "share_of_atoms": 0.267, "formation_energy_eV_per_atom": -0.376, "structure_is_from": "the Materials Project"}, {"formula": "PS", "space_group": "P2_1/c", "share_of_atoms": 0.133, "formation_energy_eV_per_atom": -0.182, "structure_is_by_analogy": true}], "energy_above_that_mixture_meV_per_atom": -5}, "measured": ["Measured at an unlisted temperature, in space group Pc: a = 5.935 Å, b = 10.282 Å, c = 13.368 Å and β = 106.78° (Maisonneuve et al., Chemistry of Materials, 1993; COD 1000355). The relaxed volume is 0.8% larger. The relaxed crystal is more symmetric than the measured one: its cell's shape differs by strains of up to 0.4%, and its atoms are displaced by up to 0.23 Å.", "Measured on CrCuP2S6 (Pc): volume 19.53 Å³/atom (diffraction)."], "structure": {"cell": {"a": 5.936, "b": 10.295, "c": 13.448, "beta": 106.62}, "sites": [["Cu", "4e", 0.179, 0.2517, 0.1394], ["Cr", "4e", 0.2514, 0.585, 0.2492], ["P", "4e", 0.2057, 0.5859, 0.6678], ["P", "4e", 0.3115, 0.5787, 0.836], ["S", "4e", -0.0033, 0.0605, 0.6223], ["S", "4e", 0.0224, 0.571, 0.3744], ["S", "4e", 0.0228, 0.7476, 0.1299], ["S", "4e", 0.4667, 0.7417, 0.3802], ["S", "4e", 0.4857, 0.5806, 0.1266], ["S", "4e", 0.4903, 0.072, 0.8695]], "relaxed_in": "r²SCAN+rVV10", "before_relaxation": {"source": "a calculated one from the Materials Project", "space_group": "P2_1/c", "cell": {"a": 5.985, "b": 10.378, "c": 14.53, "beta": 105.07}, "sites": [["Cu", "4e", 0.1847, 0.2476, 0.1497], ["Cr", "4e", 0.252, 0.5809, 0.2487], ["P", "4e", 0.2104, 0.5889, 0.6742], ["P", "4e", 0.3072, 0.5832, 0.8299], ["S", "4e", 0.0016, 0.0639, 0.6305], ["S", "4e", 0.0176, 0.5662, 0.3652], ["S", "4e", 0.0376, 0.7435, 0.1381], ["S", "4e", 0.4582, 0.7369, 0.3696], ["S", "4e", 0.4862, 0.5724, 0.1335], ["S", "4e", 0.4868, 0.071, 0.8617]]}}, "notes_on_the_results": {"notes": ["Through its 3 S, Cu shares corners with 3 Cr and 3 P. Through its 6 S, Cr shares corners with 3 Cu and 6 P. Through its 3 S, P1 shares corners with 1 Cu and 3 Cr. Through its 3 S, P2 shares corners with 2 Cu and 3 Cr.", "The strongest bonds, judged by their lengths, form layers, and the shortest contact between those is Cu–S at 3.47 Å.", "The formation energy is relative to fcc Cu, antiferromagnetic bcc Cr, black P (measured enthalpies usually start from red P or else from white P, which lies higher) and orthorhombic S₈.", "The PS in the mixture lies 24 meV per atom below a measured form, which is in space group C2/c (COD 2106562).", "The relaxed crystal is itself among the listed phases, and the Materials Project or the COD lists a sample in its space group.", "The magnetic order is undecided, since the lowest states are too close to rank with confidence.", "The gap depends on the order: in r²SCAN+rVV10 and on the same k-points, another state, with a net moment of 3.0 μB per formula unit, has a gap that is 0.08 eV narrower.", "The band gap is indirect, from a point near k = (0.32, 0, 0.2) to the zone-boundary point k = (0.5, 0, −0.5). At their nearest, the two edges' k-points lie 0.28 Å⁻¹ apart. The least direct gap lies at a point near k = (0.33, 0, 0.27). Here k is in the reciprocal axes of the conventional cell."]}, "run_times": {"relaxation_and_ground_state": ["The learned potential PET-OMat, first guess at the structure, which DFT may not use (40 atoms): 19 s on 4 vCPUs (Intel Xeon).", "r²SCAN+rVV10 single point, 30 runs (spin-polarised): from 9 s (40 atoms, 8 k-points, light settings) to 56 s (80 atoms, 20 k-points, light settings) on 16 vCPUs (AMD EPYC), summing to 11 min.", "r²SCAN+rVV10 single point (40 atoms, 8 k-points, light settings): 21 s on 4 vCPUs (AMD EPYC).", "r²SCAN+rVV10 relaxation, 4 runs (40 atoms, spin-polarised): from 19 s (16 k-points, 2 steps) to 68 s (48 k-points, 2 steps) on 16 vCPUs (AMD EPYC), summing to 2.7 min.", "r²SCAN+rVV10 single point with band energies, 3 runs (40 atoms, 48 k-points, spin-polarised): from 54 s (bands at 10 k-points) to 2.4 min (bands at 63 k-points) on 16 vCPUs (AMD EPYC), summing to 4.5 min.", "Together these used 5.0 vCPU-hours."]}}